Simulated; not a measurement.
{"formula": "Sc3Pt4Zn4", "space_group": "Immm", "property": "plasma frequency and Fermi velocity", "method": {"name": "r²SCAN", "program": "The DFT code and BoltzTraP2 26.3.1", "known_error": "In our tests on 28 metals, its plasma frequencies missed the measured ones by 13% in the median and were mostly too high, most of all in the magnets Fe and FeSn, at 1.7 and 2.6 times the measured."}, "notes": ["BoltzTraP2 interpolated the bands from 498 irreducible k-points. The sums over the Fermi surface are at 300 K, without spin–orbit coupling. The plasma frequency is Drude's, unscreened. All electrons are taken to have one mean free path λ, which isn't calculated. Correlations that make electrons heavier are left out."], "structure": {"cell": {"a": 3.666, "b": 7.468, "c": 13.9}, "sites": [["Sc", "2a", 0, 0, 0], ["Sc", "4j", 0.5, 0, 0.3823], ["Pt", "4h", 0, 0.1936, 0.5], ["Pt", "4i", 0, 0, 0.2294], ["Zn", "8l", 0, 0.2973, 0.3288]], "relaxed_in": "r²SCAN", "starting_structure": "a calculated one from the Alexandria database"}, "values": {"plasma_frequency_eV": 3.97, "rms_fermi_velocity_1e5_m_per_s": 5.13, "resistivity_times_mean_free_path_1e-16_ohm_m2": 16.8, "lowest_plasma_frequency_eV": 3.29, "highest_plasma_frequency_eV": 4.42, "resistivity_times_mean_free_path_along_best_axis_1e-16_ohm_m2": 12.7, "resistivity_times_mean_free_path_along_worst_axis_1e-16_ohm_m2": 24.1}, "ground_state": {"method": "r²SCAN", "program": "dft", "energy_above_hull_meV_per_atom": 92, "magnetic_order": "none"}, "notes_on_the_results": {"notes": ["The plasma frequency is 4.42 eV along a, 4.12 along b and 3.29 along c, with a root mean square of 3.97. On their own k-mesh, these sums have 0.40 states per eV and atom at the Fermi level.", "The resistivity times λ is 12.7 × 10⁻¹⁶ Ω m² along a, 17.1 along b and 24.1 along c, with a harmonic mean of 16.8."]}, "run_times": {"this_property": ["r²SCAN single point with band energies, 5 runs (11 atoms, 288 k-points): from 9 s (bands at 76 k-points) to 49 s (bands at 320 k-points) on 16 vCPUs, summing to 2.7 min.", "BoltzTraP2, band interpolation and Boltzmann transport, 3 runs (11 atoms, 7 bands): from 3 s (76 irreducible k-points) to 4 s (498 irreducible k-points) on 4 vCPUs (AMD EPYC), summing to 11 s.", "Together these used 43 vCPU-minutes."]}}